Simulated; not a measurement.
{"formula": "KCuInCl6", "space_group": "C2", "property": "magnetic ground state among collinear orders", "method": {"name": "r²SCAN+U+rVV10 (U = 3 eV on Cu)", "program": "dft", "known_error": "It can choose the wrong order, or give one to a crystal that really has none, and on three antiferromagnets of divalent Cu in our tests, r²SCAN with a U made the strongest coupling 1.3 to 1.9 times the measured one. Its competing phases and elements may have used any of our builds. Put on one zero, their energies agreed within 0.13 meV per atom in nine of ten, but about one magnetic run in fifty ended in another state."}, "notes": ["The moments are spins alone, and a site's is that within a sphere whose radius is about 0.4 of its atom's shortest bond.", "A label such as Cl1 counts that element's sites, in the structure's order.", "In our tests on five chlorides and bromides, the gap in r²SCAN with a U was up to 1.5 eV too narrow."], "caution": "Some of these results are doubtful; see the notes after them.", "values": {"magnetic_order": "ferromagnetic", "kind_of_order_is_decided_in_this_method": false, "net_moment_μB_per_formula_unit": 1.0, "magnetisation_T": 0.048, "site_moments_μB": {"Cu": 0.61, "Cl1": 0.08, "Cl3": 0.07}, "list_of_orders": [{"order": "spins opposed in none of the Cu–Cu pairs at 6.30 Å and all at 6.75 Å", "energy_meV_per_magnetic_atom": -0.1}, {"order": "spins opposed in half of the Cu–Cu pairs at 6.30 Å and all at 6.75 Å", "energy_meV_per_magnetic_atom": -0.1}, {"order": "spins opposed in half of the Cu–Cu pairs at 6.30 Å and none at 6.75 Å", "energy_meV_per_magnetic_atom": -0.1}, {"order": "parallel spins", "energy_meV_per_magnetic_atom": 0}, {"order": "spins opposed in all of the Cu–Cu pairs at 6.30 Å and none at 6.75 Å", "energy_meV_per_magnetic_atom": 0.1}]}, "structure": {"cell": {"a": 6.712, "b": 10.67, "c": 6.751, "beta": 94.61}, "sites": [["K", "2a", 0, 0, 0], ["Cu", "2b", 0, 0.685, 0.5], ["In", "2b", 0, 0.3411, 0.5], ["Cl", "4c", 0.1248, 0.5291, 0.7112], ["Cl", "4c", 0.1824, 0.2022, 0.7397], ["Cl", "4c", 0.1806, 0.8344, 0.6873]], "relaxed_in": "r²SCAN+U+rVV10 (U = 3 eV on Cu)", "starting_structure": "a calculated one from the Alexandria database"}, "ground_state": {"method": "r²SCAN+U+rVV10", "program": "dft", "energy_above_hull_meV_per_atom": 23}, "notes_on_the_results": {"notes": ["By their coarse meshes of k-points, the list's energies can be several meV off.", "The lowest orders that were compared lie within 1 meV per magnetic atom of each other, so in this method the crystal would order only below about 10 K, if at all, unless other pairs of spins couple more strongly.", "The magnetic order is undecided, since the lowest states are too close to rank with confidence. One of them has opposed spins and no net moment, and the values are for another.", "No state is clearly lower than this one, of those found from seven collinear starts. The list's distances and energies, per Cu, are from rougher runs with fewer k-points, on the structure relaxed from parallel spins. With the full k-points, and relaxed only where that promised a gain, the best other state lies 0.1 meV per Cu lower. That is so slight that parallel spins are shown by convention. In the rougher runs, an opposed order at +0.1 meV per Cu has a gap in r²SCAN+U+rVV10 that is 0.08 eV wider than parallel spins'. The list leaves out further states, from +0.1 up.", "The electrons with a U may settle in several states, and this is the lowest that a search found in this cell."]}}